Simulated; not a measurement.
{"formula": "TlPuHF6", "space_group": "P1", "property": "refractive index and optical absorption", "method": {"name": "r²SCAN by independent particles, moved to HSE06's gap, without excitons, local fields, phonons or spin–orbit coupling", "program": "dft", "known_error": "We have no test on magnets, and in our tests on 54 other crystals with direct gaps over 1.2 eV, it missed the refractive index measured below the gap by 3% on average."}, "notes": ["Spin–orbit coupling, which is left out, splits a partly filled f shell, and may change the gap and this spectrum markedly.", "The onsets share the error of HSE06's gap. We have no test on such magnets, and in our tests on four magnetic dioxides of actinides HSE06 missed the measured gap by 0.3 eV on average.", "Coordinates of k are in the reciprocal axes of the conventional cell.", "The remaining notes are on the crystal's structure and ground state.", "A partly filled 5f shell has several states in r²SCAN, and a calculation can end in one that is up to 0.1 eV per atom above the lowest, with another gap and another ranking of the magnetic orders.", "r²SCAN puts the filled 5f levels of plutonium too high and the empty ones too low, so the real gap may be much wider than r²SCAN's, as it was by 1.5 to 2 eV in our tests of three dioxides.", "r²SCAN can choose the wrong magnetic order, or give one to a crystal that really has none."], "caution": "Some of these results are doubtful; see the notes after them.", "values": {"refractive_index_at_long_wavelengths": 1.62, "electronic_permittivity": 2.61, "refractive_index_at_589_nm": 1.64, "refractive_index_at_589_nm_by_polarisation": {"at 35° from b": 1.59, "at 31° from a": 1.64, "at 30° from c": 1.69}, "birefringence_at_long_wavelengths": 0.09, "birefringence_at_589_nm": 0.099, "abbe_number": 30, "onset_of_direct_absorption_at_1_per_μm_eV": 3.19, "onset_above_band_gap_eV": 0.14, "onset_of_direct_absorption_at_10_per_μm_eV": 5.66, "direct_absorption_at_589_nm_per_μm": 0, "efficiency_of_an_ideal_solar_cell_0.5_μm_thick_by_direct_absorption_percent": 2.3}, "structure": {"cell": {"a": 4.343, "b": 5.447, "c": 6.665, "alpha": 100.27, "beta": 85.09, "gamma": 104.21}, "sites": [["Tl", "1a", 0, 0, 0], ["Pu", "1a", 0.5552, 0.3971, 0.5414], ["H", "1a", -0.0186, 0.8971, 0.481], ["F", "1a", 0.0878, 0.4406, 0.4448], ["F", "1a", 0.2113, 1.0115, 0.569], ["F", "1a", 0.4814, 0.6641, 0.8025], ["F", "1a", 0.5611, 0.1941, 0.2358], ["F", "1a", 0.7629, 0.7864, 0.4084], ["F", "1a", 0.7675, 0.2723, 0.7702]], "relaxed_in": "r²SCAN", "starting_structure": "a calculated one from the Alexandria database"}, "ground_state": {"method": "r²SCAN", "program": "dft", "energy_above_hull_meV_per_atom": 84, "magnetic_order": "ferromagnetic", "kind_of_order_is_decided_in_this_method": false}, "notes_on_the_results": {"notes": ["Every transition is moved up by 1.55 eV, which makes the least direct gap 3.09 eV, as in HSE06. The band gap in HSE06 is 3.06 eV, and without phonons nothing is absorbed between the two.", "The transition across r²SCAN's least direct gap, at the zone-boundary point k = (0.5, −0.5, 0.5), is weak: its Kane energy 2|p|²/m is 0.01 eV, as a mean over polarisations. No transition at that point up to 3.0 eV higher has a mean Kane energy of 1 eV.", "Some polarisation reaches 1 per μm at 3.10 eV, and each has done so by 3.53 eV. But they don't all reach it at once until 4.05 eV.", "Up to 10 eV, the mean ε₂, smoothed by 0.1 eV, has peaks of 0.37 at 5.0 eV, 0.64 at 6.2 eV, 3.4 at 8.2 eV and 3.7 at 9.1 eV.", "Sunlight (AM1.5G) offers 1.6 mA/cm² above the band gap of 3.06 eV, of which a film 500 nm thick on a mirror, with no reflection at its front, absorbs 0.9. With only the radiative loss of a perfect absorber with that gap, a film's efficiency would be 2.3%. That is as uncertain as the absorption near the edge.", "The shift exceeds the gap that it corrects, so the strength of the absorption near the edge is uncertain. Where that absorption is strong, the index is uncertain too, even at long wavelengths. In a magnet one shift for all transitions is crude, and those within an ion's own shell, which colour many such crystals, are missing. With Tl and Pu, spin–orbit coupling could lower the edge by anything from almost nothing to about 1.2 eV, and no value from this spectrum is corrected for that. If p, d or f levels of Tl and Pu form a band edge, spin–orbit coupling mixes them, which can brighten a weak or forbidden transition, though not one that parity forbids, and can shrink the spread between polarisations. r²SCAN misplaces the f levels of Pu, so the transitions from or to them are unreliable.", "The remaining notes are on the crystal's structure and ground state.", "The crystal's relaxation moved far from the starting structure.", "The ground state's moments on plutonium are the spins alone, without the orbital moments that spin–orbit coupling brings. The real moments on plutonium, and their order, may be quite different, or they may vanish.", "The magnetic order is undecided, since the lowest states are too close to rank with confidence."]}, "run_times": {"this_property": ["HSE06 single point with band energies, 2 runs (9 atoms, 60 k-points, bands at 7 k-points, spin-polarised): 3.2 to 4.1 min each on 16 vCPUs (AMD EPYC).", "PBEsol+U single point, 2 runs (9 atoms, 18 k-points, spin-polarised): 18 to 66 s each on 4 vCPUs (Intel Xeon).", "PBEsol+U search for the lowest filling of the orbitals (9 atoms, 18 k-points, spin-polarised, light settings): 2.0 min on 4 vCPUs (Intel Xeon).", "r²SCAN single point with independent-particle optics, 2 runs (9 atoms, 288 k-points, spin-polarised): 4.5 min (43 empty bands, k·p interpolation between the k-points) and 6.8 min (1 k-point for the optics, 27 empty bands) on 16 vCPUs.", "Together these used 5.2 vCPU-hours."]}}